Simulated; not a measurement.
{"formula": "Y4Si2O7S3", "space_group": "I4_1/amd", "property": "point defect", "of": {"defect": "Sm on Y's site", "site": ["Y", "16h", 0, 0.0136, 0.3409]}, "method": {"name": "HSE06 supercell at one k-point, with the atoms held where r²SCAN left them after a search in PBEsol, and corrected for its size, with the 4f electrons of Sm held in the core, as many as Sm³⁺ has", "program": "VASP 6.6.1, with our DFT code for the band gap and the permittivities, and pydefect 0.10.1 for the correction", "known_error": "This sort of defect wasn't checked systematically, but donors' levels deeper than 0.1 eV were 0.3 eV from measured ones on average, and anion vacancies' 0.5 eV; any level at which the 4f shell of Sm gains or loses an electron is missing, and so is any charge that needs one."}, "notes": ["An electron that might trap itself beside it wasn't sought.", "The remaining notes are on the crystal's structure and ground state.", "The gap in r²SCAN is typically 20 to 30% too narrow, by our tests."], "caution": "Some of these results are doubtful; see the notes after them.", "values": {"stable_charges": null, "transition_levels": null}, "structure": {"origin_choice": 2, "cell": {"a": 11.674, "c": 13.638}, "sites": [["Y", "16g", 0.1718, 0.4218, 0.875], ["Y", "16h", 0, 0.0136, 0.3409], ["Si", "16h", 0, 0.1249, 0.0961], ["O", "8e", 0, 0.25, 0.1482], ["O", "16h", 0, 0.0178, 0.1738], ["O", "32i", 0.1224, 0.1089, 0.0415], ["S", "4a", 0, 0.75, 0.125], ["S", "4b", 0, 0.25, 0.375], ["S", "16f", 0.3535, 0, 0]], "relaxed_in": "r²SCAN", "starting_structure": "a measured one from the Crystallography Open Database"}, "ground_state": {"method": "r²SCAN", "program": "our DFT code", "energy_above_hull_meV_per_atom": 0, "magnetic_order": "none"}, "notes_on_the_results": {"notes": ["Charges from +2 to −2 were calculated, in a supercell of 64 atoms whose images lie 10.7 Å apart. There, at one mean-value k-point, away from Γ, VASP relaxed 18 defect structures with PBEsol, and then, with r²SCAN, the best at each charge that the defect held. A relaxation stops, often at its first step in the second functional, once it is predicted to gain under 4 meV more in the first or 8 meV in the second, and that gain is counted. One that runs out of steps may have up to 50 meV left. The size correction (after Kumagai and Oba) uses a static permittivity of 16.4 to 19.5 by axis. Of two sites it is on the one that is lowest at a charge of 0, by 0.09 eV in PBEsol. Its other charges were started only there, and on another site its levels may differ.", "VASP then ran HSE06 on two of the defect's structures and on the perfect cell, with the atoms held. Those are the states that were stable in r²SCAN or might become so, and the hybrid hasn't tested any other charge. The valence-band top is the perfect cell's highest level, moved by r²SCAN's step from its k-point to the true top, and the gap of 3.5 eV is HSE06's by our DFT code.", "Its levels in HSE06 aren't settled, since the study in r²SCAN, with self-interaction taken out, traps a hole on it, and the hybrid binds it less than that study does, and by under 0.6 eV if at all, on a structure from that study.", "Counting from the valence-band top, the study from r²SCAN's energies, in the same gap, has (+1/0) at 0.72 eV. That study's energy at a charge of +1 isn't plain r²SCAN's, whose self-interaction tends to spread a carrier. The trapped hole's energy is taken from its orbital, as calculated in the same structure without that carrier. Not all of that study's levels are settled.", "These further numbers aren't settled. By HSE06's own states, at +1 and 0, (+1/0) lies 0.34 eV above the valence-band top."]}, "run_times": {"this_property": ["Our DFT code, r²SCAN single point (64 atoms, 16 k-points): 24 s on 4 vCPUs (Intel Xeon 6975P-C).", "Our DFT code, HSE06 single point with band energies (64 atoms, 16 k-points, bands at 1 k-point): 4.5 min on 32 vCPUs (AMD EPYC).", "Our DFT code, r²SCAN single point with band energies (64 atoms, 3×3×3 k-mesh, bands at 4 k-points): 14 s on 16 vCPUs (AMD EPYC).", "Our DFT code, r²SCAN DFPT Γ-point phonons, permittivity and Born charges with their ground state (64 atoms, 16 k-points, further k-points of its own for the field's response): 3.7 min on 16 vCPUs (AMD EPYC).", "pydefect, finite-size charge corrections, 23 runs: 2 to 5 s each on 4 vCPUs (AMD EPYC), summing to 62 s.", "Its runs, timed or not, include those on the perfect crystal, and the semilocal search for the defect's structures."]}}